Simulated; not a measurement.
{"material": "amorphous SiO₂/largely crystalline HfO₂ with an oxide layer of 50% Mg and 50% Rb", "family": "dipole layers between amorphous silica and largely crystalline hafnia", "design": {"dopant": "Rb", "codopant": "Mg", "share": 50}, "added_cations_1e14_per_cm2": {"Mg": 3.63, "Rb": 3.63}, "method": "Learned potentials made this structure. NEP89 quenched the two films, and PET-MAD relaxed them, and then, with every mass set to 25 u, melted the middle of the stack at 5000 K, held it at 3200 K for 4.5 ps, cooled it to 1400 K in 9 ps and then to 100 K, and relaxed it. r²SCAN at 500 eV (PAW, Γ point, dipole correction) then relaxed it for up to 12 steps, towards 0.12 eV/Å. Atoms tagged 0 stayed where the potentials put them, and those tagged 2 moved as one body. The undoped stacks' and crystalline oxides' values were calculated beforehand in the DFT code, with the same PAW files. A threshold shift is the vacuum step of a blank, which is the same stack with a layer of HfO₂, less this stack's.", "check_against_measurements": "This method missed its check: for six elements, differences between mean shifts were 0.32 V off, where 0.25 was allowed and predicting no change gives 0.44. That supports a large change's direction, and not its size. The other quantities are unchecked. No measured shift was compared for Rb.", "limits": "There is no silicon channel, gate metal or fixed charge, and the layer was put at the interface by hand. The potentials have no explicit long-range electrostatics. PET-MAD's energies favour large dipoles more than r²SCAN's do, so it probably exaggerates differences between layers. The slab's free faces can set its gap. The melt's height is fixed by an assumed volume for each oxide, which the added thickness mostly repeats.", "note": "This is one small glass. Its step scatters from glass to glass by 0.6 to 1.2 V, depending on the layer, so only the mean of many is a prediction. A state's shares are as the DFT code divides it among the atoms, and another division would give other shares.", "zero_of_the_shifts": "The blank only adds HfO₂ to HfO₂, which should shift nothing, yet its vacuum step lies 0.26 ± 0.05 V from that of the stack with no layer, for an unknown cause. So the zero of these shifts is unsure by about that much, and those from the blank were mostly more negative than the measured ones.", "threshold_shift_of_all_cells_V": {"mean": -1.329, "standard_error": 0.092, "cells": 126, "mean_from_the_stack_with_no_layer": -1.071}, "r2SCAN": {"vacuum_step_hafnia_less_silica_eV": -0.105, "slab_gap_eV": 4.194, "highest_filled_state_shares": {"O": 0.95, "Si": 0.0, "Hf": 0.05, "Rb": 0.0, "Mg": 0.0}, "lowest_empty_state_shares": {"O": 0.62, "Si": 0.2, "Hf": 0.05, "Rb": 0.07, "Mg": 0.05}, "threshold_shift_V": -1.29, "largest_force_left_eV_per_angstrom": 1.391, "dopants": {"Mg": {"effective_coordination_number": 4.26, "oxygen_bond_angstrom": 2.002, "share_of_its_oxygens_on_Si": 0.44, "share_of_its_oxygens_on_Hf": 0.62}, "Rb": {"effective_coordination_number": 5.75, "oxygen_bond_angstrom": 2.978, "share_of_its_oxygens_on_Si": 0.57, "share_of_its_oxygens_on_Hf": 0.48}}, "Si_O_Si_bridges": 44, "oxygens_on_one_Si": 8, "O_O_bonds": 0}, "structure_from_the_learned_potentials": {"cell_angstrom": [10.5, 10.5, 29.0], "elements": "O O Si O Si O O O O O Si Si O O O O O O O Si O O Si O O O O O Si O O O O Si O Si O Si O O Si O O O Si O O O Si O Si Si Si Si Si O O O O O O O O O Si Si Si Si O Si O Si O O O Hf O O O O O O O Hf Hf O O O O O Hf Hf O O O O O O Hf Hf O O Hf O Hf O O Hf Hf O Hf Hf O O Hf O Hf O O Hf O O O O O O Hf O Hf O O Hf O O O Hf O Hf Hf O O Hf Hf O Rb Mg Mg Mg O O Mg O Rb Rb Rb O O O", "tags": "11101100100001111100010011001010101110101001101101000000001100000111111121221212111222211121221111211111122112211222122221212222112211121122211211111111111111", "positions_angstrom": [[0.936, 1.664, 10.204], [9.879, 4.622, 9.548], [2.009, 0.595, 9.646], [2.556, 7.418, 8.842], [10.491, 1.486, 11.535], [3.872, 3.253, 11.588], [2.048, 0.667, 8.015], [3.734, 3.728, 6.082], [1.587, 9.559, 9.962], [0.396, 8.59, 7.798], [4.088, 7.032, 8.492], [5.14, 9.681, 6.963], [4.251, 5.845, 7.404], [2.158, 4.239, 13.896], [4.917, 0.906, 12.628], [8.263, 4.469, 11.999], [0.331, 7.326, 10.124], [10.284, 5.76, 11.828], [7.866, 5.01, 7.693], [4.957, 4.532, 6.766], [5.914, 10.472, 8.164], [8.313, 10.456, 9.332], [1.022, 4.642, 8.656], [4.654, 8.32, 7.702], [6.628, 1.267, 10.722], [6.544, 8.798, 10.334], [7.579, 8.41, 7.993], [7.849, 2.363, 8.432], [6.687, 4.108, 11.653], [9.134, 9.117, 5.921], [0.174, 2.766, 12.628], [1.551, 3.405, 7.744], [6.872, 4.011, 10.076], [1.189, 8.236, 9.146], [7.691, 0.77, 13.261], [9.077, 5.318, 10.816], [2.319, 6.6, 11.919], [7.139, 3.821, 8.512], [8.831, 3.945, 15.1], [9.204, 5.132, 5.55], [1.445, 2.796, 13.746], [6.347, 9.361, 5.888], [3.873, 10.435, 6.29], [1.833, 5.073, 9.963], [6.359, 7.222, 10.737], [7.524, 7.031, 5.806], [4.038, 6.252, 13.72], [0.088, 0.135, 12.302], [2.306, 0.413, 6.432], [3.304, 0.82, 10.611], [7.704, 5.474, 6.144], [7.001, 9.549, 8.988], [0.225, 5.644, 5.937], [2.143, 3.384, 6.202], [7.676, 8.526, 6.368], [5.615, 3.677, 7.983], [6.231, 4.824, 5.738], [2.024, 1.841, 5.698], [5.086, 6.755, 9.788], [9.047, 1.987, 10.902], [0.423, 7.21, 5.481], [0.58, 5.734, 7.531], [1.295, 9.807, 5.766], [1.266, 4.502, 5.373], [0.193, 8.676, 6.206], [1.129, 6.193, 11.016], [5.543, 6.182, 13.277], [7.981, 1.464, 9.812], [7.851, 6.472, 10.523], [6.487, 1.285, 12.373], [2.493, 1.652, 13.152], [3.643, 1.749, 11.947], [9.277, 6.875, 21.793], [4.046, 3.158, 19.103], [7.527, 9.628, 23.566], [5.78, 8.339, 23.186], [6.236, 7.978, 18.687], [2.281, 4.355, 21.603], [3.912, 8.567, 19.024], [4.031, 1.945, 23.625], [6.563, 2.915, 12.718], [1.334, 8.425, 18.351], [3.844, 6.874, 16.35], [9.283, 3.096, 23.191], [0.528, 0.511, 22.092], [5.785, 4.347, 21.606], [0.533, 1.945, 23.62], [7.496, 0.18, 19.912], [2.079, 0.571, 17.88], [7.75, 6.618, 16.38], [9.278, 8.34, 23.185], [7.742, 6.792, 18.325], [4.024, 9.629, 23.56], [7.528, 7.187, 23.613], [4.037, 0.377, 20.023], [9.301, 0.375, 17.892], [4.259, 5.561, 19.997], [7.63, 5.498, 19.944], [7.529, 5.756, 22.086], [7.599, 1.536, 18.099], [9.362, 5.254, 17.831], [0.858, 5.84, 16.19], [4.306, 6.798, 18.176], [2.434, 5.847, 18.378], [2.341, 9.786, 19.378], [4.026, 7.189, 23.612], [4.029, 4.384, 23.558], [2.32, 4.146, 19.423], [0.462, 1.551, 18.407], [0.524, 9.63, 23.557], [4.027, 5.758, 22.086], [7.203, 4.766, 16.01], [6.753, 2.969, 16.877], [7.533, 1.943, 23.627], [4.029, 0.511, 22.098], [0.53, 4.386, 23.554], [0.554, 6.685, 18.148], [5.783, 9.598, 21.608], [2.28, 6.878, 21.788], [5.783, 3.093, 23.193], [2.282, 1.625, 21.804], [9.328, 7.854, 18.742], [5.778, 6.872, 21.796], [0.51, 0.207, 19.98], [2.276, 9.601, 21.602], [9.281, 4.35, 21.603], [2.282, 3.097, 23.189], [5.782, 1.622, 21.811], [5.644, 9.799, 19.4], [0.517, 2.941, 19.903], [9.28, 1.626, 21.807], [7.53, 0.508, 22.099], [0.409, 5.551, 19.904], [5.554, 5.205, 11.91], [5.93, 5.356, 17.859], [2.278, 8.341, 23.182], [9.428, 2.827, 17.738], [5.722, 4.126, 19.489], [0.528, 5.76, 22.081], [7.533, 4.384, 23.561], [9.273, 9.601, 21.606], [9.299, 4.08, 19.535], [0.005, 4.019, 16.348], [0.529, 7.19, 23.608], [4.02, 1.883, 16.541], [3.298, 4.923, 12.362], [8.691, 2.948, 13.388], [2.678, 5.887, 15.192], [0.718, 2.435, 15.141], [1.497, 3.365, 17.632], [9.289, 9.654, 19.555], [6.006, 0.383, 17.784], [3.153, 9.018, 12.758], [9.819, 10.288, 15.188], [8.871, 8.709, 12.194], [7.482, 2.943, 19.571], [6.466, 5.412, 14.304], [6.105, 7.467, 12.376]]}, "structure_after_r2SCAN": {"cell_angstrom": [10.5, 10.5, 29.0], "elements": "O O Si O Si O O O O O Si Si O O O O O O O Si O O Si O O O O O Si O O O O Si O Si O Si O O Si O O O Si O O O Si O Si Si Si Si Si O O O O O O O O O Si Si Si Si O Si O Si O O O Hf O O O O O O O Hf Hf O O O O O Hf Hf O O O O O O Hf Hf O O Hf O Hf O O Hf Hf O Hf Hf O O Hf O Hf O O Hf O O O O O O Hf O Hf O O Hf O O O Hf O Hf Hf O O Hf Hf O Rb Mg Mg Mg O O Mg O Rb Rb Rb O O O", "tags": "11101100100001111100010011001010101110101001101101000000001100000111111121221212111222211121221111211111122112211222122221212222112211121122211211111111111111", "positions_angstrom": [[1.237, 1.619, 10.36], [9.939, 4.618, 9.509], [2.189, 0.552, 9.633], [2.556, 7.418, 8.842], [10.63, 1.254, 11.528], [3.922, 3.261, 11.41], [2.048, 0.667, 8.015], [3.734, 3.728, 6.082], [1.7, 9.542, 9.933], [0.396, 8.59, 7.798], [4.088, 7.032, 8.492], [5.14, 9.681, 6.963], [4.251, 5.845, 7.404], [2.066, 4.157, 13.67], [5.135, 0.967, 12.567], [8.424, 4.302, 11.875], [0.384, 7.325, 10.16], [10.428, 5.677, 11.824], [7.866, 5.01, 7.693], [4.957, 4.532, 6.766], [5.914, 10.472, 8.164], [8.303, 10.458, 9.296], [1.022, 4.642, 8.656], [4.654, 8.32, 7.702], [6.83, 1.479, 10.78], [6.566, 8.764, 10.321], [7.579, 8.41, 7.993], [7.849, 2.363, 8.432], [6.8, 4.229, 11.601], [9.134, 9.117, 5.921], [0.302, 2.418, 12.745], [1.551, 3.405, 7.744], [6.866, 4.148, 10.026], [1.189, 8.236, 9.146], [7.906, 1.332, 13.328], [9.192, 5.345, 10.804], [2.483, 6.602, 11.876], [7.139, 3.821, 8.512], [9.798, 4.402, 14.631], [9.204, 5.132, 5.55], [1.69, 2.58, 13.653], [6.347, 9.361, 5.888], [3.873, 10.435, 6.29], [1.879, 5.083, 9.928], [6.379, 7.183, 10.811], [7.524, 7.031, 5.806], [4.34, 5.823, 13.749], [0.173, -0.145, 12.204], [2.306, 0.413, 6.432], [3.594, 0.743, 10.451], [7.704, 5.474, 6.144], [7.001, 9.549, 8.988], [0.225, 5.644, 5.937], [2.143, 3.384, 6.202], [7.676, 8.526, 6.368], [5.615, 3.677, 7.983], [6.231, 4.824, 5.738], [2.024, 1.841, 5.698], [5.086, 6.788, 9.781], [9.329, 1.874, 10.738], [0.423, 7.21, 5.481], [0.58, 5.734, 7.531], [1.295, 9.807, 5.766], [1.266, 4.502, 5.373], [0.193, 8.676, 6.206], [1.244, 6.206, 11.022], [5.819, 6.315, 13.366], [8.113, 1.469, 9.787], [7.969, 6.513, 10.629], [6.634, 1.573, 12.403], [2.716, 1.518, 12.953], [3.864, 1.728, 11.772], [10.757, 7.524, 21.059], [5.419, 3.834, 18.357], [9.008, 10.277, 22.833], [7.26, 8.988, 22.453], [7.657, 8.607, 18.006], [3.762, 5.004, 20.87], [5.348, 9.342, 18.07], [5.512, 2.594, 22.892], [6.331, 3.174, 12.682], [2.734, 9.11, 17.702], [5.51, 7.408, 15.596], [10.764, 3.746, 22.458], [2.009, 1.16, 21.359], [7.266, 4.996, 20.873], [2.013, 2.594, 22.886], [8.959, 0.837, 19.203], [3.567, 1.26, 17.072], [9.021, 7.204, 15.599], [10.758, 8.989, 22.452], [9.161, 7.428, 17.598], [5.505, 10.279, 22.827], [9.009, 7.837, 22.88], [5.515, 1.043, 19.289], [10.726, 1.013, 17.193], [5.67, 6.224, 19.231], [9.113, 6.172, 19.23], [9.009, 6.405, 21.353], [9.056, 2.146, 17.543], [10.706, 5.946, 17.195], [1.935, 6.69, 15.55], [5.793, 7.5, 17.495], [3.88, 6.534, 17.491], [3.786, 10.545, 18.624], [5.507, 7.839, 22.879], [5.509, 5.034, 22.825], [3.741, 4.847, 18.686], [1.888, 2.23, 17.394], [2.005, 10.28, 22.824], [5.508, 6.408, 21.353], [8.287, 5.364, 15.518], [7.891, 3.717, 16.698], [9.014, 2.592, 22.894], [5.51, 1.16, 21.365], [2.011, 5.035, 22.821], [1.892, 7.393, 17.517], [7.263, 10.247, 20.875], [3.76, 7.527, 21.055], [7.264, 3.743, 22.46], [3.762, 2.275, 21.071], [10.701, 8.583, 17.939], [7.259, 7.521, 21.063], [1.986, 0.958, 19.182], [3.757, 10.25, 20.869], [10.762, 5.0, 20.87], [3.762, 3.746, 22.455], [7.263, 2.272, 21.078], [7.093, 10.431, 18.682], [2.055, 3.633, 18.96], [10.76, 2.275, 21.074], [9.011, 1.158, 21.366], [1.926, 6.217, 19.194], [5.842, 5.506, 11.787], [7.374, 6.086, 17.28], [3.758, 8.991, 22.449], [10.716, 3.54, 17.117], [7.173, 4.682, 18.737], [2.009, 6.41, 21.348], [9.014, 5.033, 22.828], [10.754, 10.25, 20.873], [10.72, 4.712, 18.85], [1.142, 4.748, 15.584], [2.01, 7.839, 22.875], [5.557, 2.387, 15.704], [3.391, 4.902, 12.334], [9.049, 3.014, 13.386], [3.856, 6.188, 15.56], [1.444, 2.255, 15.207], [2.864, 4.261, 16.625], [10.8, 10.349, 18.855], [7.525, 0.969, 17.062], [3.528, 8.933, 12.545], [11.625, 9.752, 15.104], [8.726, 8.767, 12.954], [8.956, 3.561, 19.064], [7.078, 5.486, 13.969], [6.1, 7.676, 12.456]]}, "run_times": ["melt and quench of 2 cells with the learned potential PET-MAD, 64 runs (158 atoms): 4,064 to 5,571 s each on 4 vCPUs (AMD EPYC).", "r²SCAN relaxation, 126 runs (158 atoms): 115 to 1,168 s each on 16 vCPUs (AMD EPYC, Intel Xeon).", "HSE06 single point, 4 runs (158 atoms): 514 to 966 s each on 16 vCPUs (AMD EPYC, Intel Xeon)."]}